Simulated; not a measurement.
{"formula": "Ba6RhI3Br2", "space_group": "C2/m", "property": "orbital make-up of the electronic states", "method": {"name": "r²SCAN+rVV10, with Löwdin's projections of the states", "program": "our DFT code", "known_error": "In our tests on 61 crystals, our DFT code and VASP agreed within 0.05 eV on a centre and 1 point on a share nine times in ten, but another choice of orbitals often changes a share by 10 to 60% of itself, and typically moves a centre by 0.1 eV, or by 0.3 for an early metal's d and 0.7 for a metal's p."}, "notes": ["Our DFT code projects the states on free atoms' orbitals, made orthogonal by Löwdin's method, and our own script averages over energy, so counts and shares are approximate.", "A shell's centre is the mean energy of the middle 80% of its filled states, over all its element's atoms, and its marks are the means around their 10% and 90% points. Its count includes its share of the bonds, so a formally empty shell has one too.", "Energies are from the Fermi level, and states are counted down to −12 eV, or −17 for Ba 5p, I 5p and Br 4p. A shell may have gaps between its marks, so its centre is a mean and needn't be a level. Weight in a distant band can pull a mark far out, and the centre too.", "Densities of states are of both spins, and are converged to about 5%, except beside narrow peaks and in dips. Those at the Fermi level are averaged over about 0.1 eV, so beside a steep edge they take in its tail.", "The rest of the states lies in shells that aren't named, such as most elements' outer s, or in no orbital, as between the atoms. Most metals' empty p shells aren't projected on, so their neighbours' counts and shares take in part of that weight.", "The empty d shell of Ba is projected on for the shares, and not for the counts.", "The d shell of Ba is wide enough to take in part of the neighbours' states, so its weight at the Fermi level can be too high.", "These states are calculated without spin–orbit coupling, which would split Ba 5p, Br 4p and I 5p.", "The remaining notes are on the crystal's structure and ground state.", "Without a U, r²SCAN+rVV10 can turn an insulating oxide or halide with moments into a metal.", "r²SCAN+rVV10 can give a metal moments that are too large, or that the real one lacks, and can choose the wrong order."], "structure": {"cell": {"a": 8.364, "b": 14.271, "c": 8.501, "beta": 108.39}, "sites": [["Ba", "4i", 0.2269, 0, 0.7732], ["Ba", "8j", 0.22, 0.1506, 0.2102], ["Rh", "2a", 0, 0, 0], ["I", "2d", 0, 0.5, 0.5], ["I", "4h", 0, 0.1842, 0.5], ["Br", "4g", 0, 0.3358, 0]], "relaxed_in": "r²SCAN+rVV10", "starting_structure": "a calculated one from the Alexandria database"}, "values": {"filled_shells": {"Ba 5p": {"electrons_per_atom": 6.0, "centre_eV": -14.82, "lower_mark_eV": -15.2, "upper_mark_eV": -14.5}, "Rh 4d": {"electrons_per_atom": 9.0, "centre_eV": -2.13, "lower_mark_eV": -2.3, "upper_mark_eV": -1.9}, "I 5p": {"electrons_per_atom": 5.7, "centre_eV": -5.37, "lower_mark_eV": -5.9, "upper_mark_eV": -5.0}, "Br 4p": {"electrons_per_atom": 5.8, "centre_eV": -6.15, "lower_mark_eV": -6.3, "upper_mark_eV": -5.7}}, "states_at_the_fermi_level_per_eV_per_atom": 0.25, "mean_states_per_eV_per_atom_in_ranges_from_the_fermi_level": {"−1.5 to 0 eV": 0.28, "−0.3 to 0 eV": 0.47, "0 to 0.3 eV": 0.41, "0 to 1.5 eV": 0.81}, "shares_at_the_fermi_level_percent": {"Ba 5d": 77, "Rh 4d": 8, "I 5p": 2, "Br 4p": 1, "the rest": 12}, "states_at_the_fermi_level_per_eV_per_atom_of_its_element": {"Ba 5d": 0.38, "Rh 4d": 0.23, "I 5p": 0.022, "Br 4p": 0.022}}, "ground_state": {"method": "r²SCAN+rVV10", "program": "our DFT code", "energy_above_hull_meV_per_atom": 26, "magnetic_order": "antiferromagnetic"}, "notes_on_the_results": {"notes": ["Within 1.5 eV of the Fermi level the density of states, per eV and atom and averaged over about 0.1 eV, is highest (1.10) at +1.20 eV. Unaveraged, it is under 0.002, as in a gap or a very light band, from about −1.23 to −0.63 eV."]}, "run_times": {"this_property": ["Our DFT code, r²SCAN+rVV10 single point with density of states, 2 runs (24 atoms, 75 k-points, 360-point k-mesh for the density of states, spin-polarised): 6.2 to 7.0 min each on 16 vCPUs (Intel Xeon).", "Of these, the runs added for the analysis of the shells (methods run: r²SCAN+rVV10) used 1.9 vCPU-hours.", "Of these, the runs added for the analysis of the Fermi level (methods run: r²SCAN+rVV10) used 99 vCPU-minutes.", "A calculation may also rest on runs that weren't added for it."]}}